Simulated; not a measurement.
{"formula": "V2CrCo3Ga2", "space_group": "Pn-3m", "property": "relaxed structure and formation energy", "method": {"name": "r²SCAN", "program": "dft", "known_error": "On magnetic metals in our tests, it missed measured formation enthalpies by 0.08 eV per atom and volumes by 2% on average. Its competing phases and elements may have used any of our builds. Put on one zero, their energies agreed within 0.13 meV per atom in nine of ten, but about one magnetic run in fifty ended in another state."}, "notes": ["A learned potential took the relaxation's first steps, and DFT finished it. No distortion of lower symmetry was looked for, except any that an order of spins or orbitals brings, so the crystal may be unstable against one.", "The hull is built from a list of measured and predicted phases of these elements, in the same method. Most of those were relaxed by a learned potential and then loosely by DFT, which in a few left the potential's cell as it was.", "In our tests the cohesive energies of 22 transition metals missed by 0.4 eV per atom on average, and a compound carries its elements' errors in proportion.", "The states at the Fermi level are averaged over about 0.1 eV.", "Our list of phases has no other structure of this formula, so none was compared.", "r²SCAN puts the magnetic metals Cr, Fe and Co too low in energy beside many of their compounds, so one that has been made can seem unstable, most of all where that element is among its competing phases. In our tests, the formation energies of CoSb, Co₂P, Zr₂Co, HfCo₂, FeGe, FeSi and Cr₃Si lay about 0.1 to 0.2 eV per atom above measured ones, but those of Pt's alloys with Cr or Fe (CrPt₃, FePt, FePt₃ and Fe₃Pt) lay about as far below.", "r²SCAN can give a metal moments that are too large, or that the real one lacks, and can choose the wrong order."], "structure": {"origin_choice": 2, "cell": {"a": 5.756}, "sites": [["V", "4b", 0, 0, 0], ["Cr", "2a", 0.25, 0.25, 0.25], ["Co", "6d", 0.25, 0.75, 0.75], ["Ga", "4c", 0.5, 0.5, 0.5]], "relaxed_in": "r²SCAN", "before_relaxation": {"source": "a calculated one, made by putting other elements into a structure from the Materials Project or the Crystallography Open Database and relaxing it with the learned potential PET-OMat", "space_group": "Pn-3m", "origin_choice": 2, "cell": {"a": 5.773}, "sites": [["V", "4b", 0, 0, 0], ["Cr", "2a", 0.25, 0.25, 0.25], ["Co", "6d", 0.25, 0.75, 0.75], ["Ga", "4c", 0.5, 0.5, 0.5]]}}, "values": {"formation_energy_eV_per_atom": -0.251, "energy_above_hull_meV_per_atom": 25, "cohesive_energy_eV_per_atom": 4.34, "band_gap_eV": 0.0, "states_at_fermi_level_per_eV_per_atom": 0.31, "unenhanced_sommerfeld_coefficient_mJ_per_K2_per_mol_of_atoms": 0.73, "density_g_per_cm3": 8.19, "volume_Å3_per_atom": 11.92, "magnetic_order": "ferrimagnetic", "kind_of_order_is_decided_in_this_method": true, "net_moment_μB_per_formula_unit": 1.01, "dimensions_of_bonding": 3, "is_polar": false, "nearest_neighbours_Å": {"Cr–Ga": 2.49, "V–Co": 2.49, "V–Cr": 2.49}, "neighbours": {"V": "2 Cr at 2.49 Å, 6 Co at 2.49 Å and 6 Ga at 2.88 Å", "Cr": "4 V at 2.49 Å, 4 Ga at 2.49 Å and 6 Co at 2.88 Å", "Co": "4 V at 2.49 Å, 4 Ga at 2.49 Å, 2 Cr at 2.88 Å and 4 Co at 2.88 Å", "Ga": "2 Cr at 2.49 Å, 6 Co at 2.49 Å and 6 V at 2.88 Å"}, "lowest_mixture_of_other_formulas": [{"formula": "Co2VGa", "space_group": "Fm-3m", "share_of_atoms": 0.75, "formation_energy_eV_per_atom": -0.318, "structure_is_from": "the Materials Project"}, {"formula": "VGa", "space_group": "P4/mmm", "share_of_atoms": 0.125, "formation_energy_eV_per_atom": -0.301, "structure_is_by_analogy": true}, {"formula": "Cr", "share_of_atoms": 0.125}], "energy_above_that_mixture_meV_per_atom": 25}, "notes_on_the_results": {"notes": ["The formation energy is relative to bcc V, antiferromagnetic bcc Cr, ferromagnetic fcc Co (lower in r²SCAN than its usual form) and α-Ga."]}, "run_times": {"relaxation_and_ground_state": ["The learned potential PET-OMat, first guess at the structure, which DFT may not use (16 atoms): 6 s on 4 vCPUs (AMD EPYC).", "r²SCAN single point, 7 runs (16 atoms, spin-polarised): from 32 s (54 k-points) to 6.2 min (128 k-points, light settings) on 4 vCPUs, summing to 17 min.", "r²SCAN single point, 3 runs (spin-polarised, light settings): from 33 s (32 atoms, 128 k-points) to 6.9 min (16 atoms, 256 k-points) on 16 vCPUs (AMD EPYC), summing to 8.7 min.", "r²SCAN relaxation, 3 runs (16 atoms, 256 k-points, spin-polarised): from 8 s (2 steps) to 18 s (6 steps) on 16 vCPUs (AMD EPYC), summing to 39 s.", "r²SCAN single point, 22 runs (16 atoms): from 10 s (256 k-points, light settings) to 1.8 min (256 k-points, spin-polarised, light settings) on 4 vCPUs, summing to 20 min.", "r²SCAN single point, 8 runs (spin-polarised): from 9 s (16 atoms, 500 k-points) to 30 s (16 atoms, 256 k-points, light settings) on 16 vCPUs, summing to 2.6 min.", "r²SCAN single point with band energies, 2 runs (16 atoms, 500 k-points, spin-polarised): 12 s (bands at 2 k-points) and 13 s (bands at 55 k-points) on 16 vCPUs (AMD EPYC).", "Together these used 5.8 vCPU-hours."]}}